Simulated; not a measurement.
{"formula": "Ca3Pd2Al2", "space_group": "Pbcm", "property": "plasma frequency and Fermi velocity", "method": {"name": "r²SCAN", "program": "The DFT code and BoltzTraP2 26.3.1", "known_error": "In our tests on 28 metals, its plasma frequencies missed the measured ones by 13% in the median and were mostly too high, most of all in the magnets Fe and FeSn, at 1.7 and 2.6 times the measured."}, "notes": ["BoltzTraP2 interpolated the bands from 2688 irreducible k-points. The sums over the Fermi surface are at 300 K, without spin–orbit coupling. The plasma frequency is Drude's, unscreened. All electrons are taken to have one mean free path λ, which isn't calculated. Correlations that make electrons heavier are left out."], "structure": {"cell": {"a": 5.911, "b": 7.982, "c": 13.849}, "sites": [["Ca", "4d", 0.1365, 0.2379, 0.25], ["Ca", "8e", 0.3581, 0.6063, 0.5978], ["Pd", "8e", 0.1339, 0.5297, 0.0912], ["Al", "4c", 0.1122, 0.25, 0], ["Al", "4d", 0.3424, 0.5883, 0.25]], "relaxed_in": "r²SCAN", "starting_structure": "a calculated one from the Alexandria database"}, "values": {"plasma_frequency_eV": 2.24, "rms_fermi_velocity_1e5_m_per_s": 3.09, "resistivity_times_mean_free_path_1e-16_ohm_m2": 34.1, "lowest_plasma_frequency_eV": 1.48, "highest_plasma_frequency_eV": 2.97, "resistivity_times_mean_free_path_along_best_axis_1e-16_ohm_m2": 22.2, "resistivity_times_mean_free_path_along_worst_axis_1e-16_ohm_m2": 60.1}, "ground_state": {"method": "r²SCAN", "program": "dft", "energy_above_hull_meV_per_atom": 0, "magnetic_order": "none"}, "notes_on_the_results": {"notes": ["The plasma frequency is 2.97 eV along b, 2.01 along c and 1.48 along a, with a root mean square of 2.24. On their own k-mesh, these sums have 0.47 states per eV and atom at the Fermi level.", "The resistivity times λ is 22.2 × 10⁻¹⁶ Ω m² along b, 37.9 along c and 60.1 along a, with a harmonic mean of 34.1."]}, "run_times": {"this_property": ["r²SCAN single point with band energies, 15 runs (28 atoms, 105 k-points): from 21 s (bands at 30 k-points) to 1.9 min (bands at 672 k-points) on 16 vCPUs (AMD EPYC), summing to 18 min.", "BoltzTraP2, band interpolation and Boltzmann transport, 6 runs (28 atoms): from 2 s (12 bands, 72 irreducible k-points) to 53 s (14 bands, 2,688 irreducible k-points) on 4 vCPUs (AMD EPYC), summing to 72 s.", "Together these used 5.0 vCPU-hours."]}}